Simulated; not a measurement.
{"defect": "a dangling bond on C, backed by three Si", "passivant": "N in place of the C", "place": "1.0 Å into the 4H-SiC from interface 2, the C face, (000-1), of 4H-SiC under SiO₂", "stack": "SiO₂ on the polar faces of 4H-SiC", "series": ["one dangling bond's passivants (at H185, a dangling bond on C, backed by three Si) in a stack of SiO₂ on the polar faces of 4H-SiC, by the passivant", "N in place of the C on the dangling bonds in a stack of SiO₂ on the polar faces of 4H-SiC"], "model": "The clean cell has 282 atoms and is 11.1 × 11.1 Å in the plane. It repeats 15 Å of 4H-SiC and 11 Å of amorphous SiO₂, with no vacuum. In the plane the 4H-SiC has r²SCAN's lattice constant (a = 3.078 Å). The film is one small, fully bonded network of about 2.2 g/cm³, which stands in for the glass. Interface 1 has 11 Si–O bonds to the film, with one C adatom on three Si. Interface 2 has eight C–Si and three C–O bonds to the film. The cell is one of 48 networks that were annealed by switching bonds under a model of springs, with eight H atoms on chosen sorts of site. The learned potential PET-MAD relaxed the lowest, and r²SCAN chose among eight for a low energy, a clean gap, a small field in the channel and a usual density. The cell was aged until 47 anneals and pushes with PET-MAD proposed nothing that r²SCAN put 0.01 eV lower. r²SCAN then relaxed its atoms and its period. A real interface has many local structures, and this is only one.", "method": "Plane-wave PAW DFT in our DFT code, with waves that fade out about a cutoff of 510 eV and end at 561, the one k-point (¼, ¼, ¼) and 0.01 eV of Gaussian smearing. The meta-GGA r²SCAN and the screened hybrid HSE06 each relaxed all the atoms, at a fixed lattice. The learned potential PET-MAD, which knows no charge, relaxed 12 starts of the bare defect and 17 with the passivant, and proposed their forms. Rough neutral single points, and then the relaxed states' orbitals, suggested which charges could be stable with the Fermi level between about -1.6 and 4.7 eV on HSE06's scale below. No charge past ±4 was tried, nor past ±2 in a cell that differs from the clean one only by an O atom or an added H. r²SCAN relaxed the likeliest forms, and any that were built by rule, with the charge +1, 0 or −1 when bare and +2, +1, 0 or −2 with the passivant. HSE06 relaxed the lowest of them, and further starts. Each charge's lowest state was then solved again with a free spin and a search for lower electronic states. A charge counts only if it stays at the defect, and its periodic images are removed by this study's own solution of Komsa and Pasquarello's model for layered dielectrics. The single points are only of the charges that HSE06 holds. So small a cell can't show a shallow level. A layer's band edges are calculated apart, in the same functional on a k-mesh, and lined up by the potential at its inner atoms. They are the bulk material's, and lack a thin layer's confinement, though a monolayer's are those of the lone sheet. A crystal's have r²SCAN's shift from spin–orbit coupling, which nothing else has, and a glass's lie in the tails of its bands. No energy has vibrations or temperature.", "known_errors": "Against 10 measured activation energies of H₂'s reaction with dangling bonds and of the H's loss, with zero-point terms, HSE06 was 0.35 eV off on average (16% of their size). That missed our marks, but beat predicting no change between like cases. The others' mean misses were: HISS 0.36 eV (17%), r²SCAN 0.39 eV (18%). At the Si and Ge of a channel, its barriers counted from H₂ in the gas were on average 0.33 eV too low (21%), and its energies to free an H atom 0.48 eV too high (18%). Some of the measured barriers count from H₂ dissolved in the oxide, which could move that first error by 0.1 eV (6%) either way. Those are all in Si, SiGe, SiC or SiO₂, and no other material's, passivant's or step's energy was checked. r²SCAN's anharmonic X–H stretches were on average 2.6% from 12 measured ones, some of them on free surfaces. That failed our check, as it did no better between like cases than predicting no change. Against 10 measured levels of dangling bonds at Si and SiC under SiO₂, HSE06 was 0.58 eV off on average (28% of the gap). That failed our check, as it did no better between like cases than predicting no change. On Si its +1/0 levels were on average 0.31 eV too low (28%), and its 0/−1 levels 0.13 eV too high (12%). On SiC those of a C adatom over a second-layer C, which may not be the measured centre, were 2.01 eV too high (62%). On the hollow site, which was tried afterwards, its +1/0 level was 0.43 eV too low (13%), and its 0/−1 level 0.92 eV too high (28%). Against 46 measured levels of main-group defects in bulk crystals, placed in the middle of such stacks' channels, HSE06 gave a value for 43, and was 0.13 eV off on average (7% of the gap). That missed our marks, but beat predicting no change between like cases. Against 24 measured levels of transition metals placed likewise, HSE06 was 0.18 eV off on average (13% of the gap). That passed our check. Against 9 measured levels in insulators, which are less surely assigned, HSE06 gave a value for 7, and was 0.54 eV off on average (8% of the insulator's calculated gap), mostly too low. That missed our marks, but beat predicting no change between like cases. Against 36 measured valence offsets at insulators, HSE06 was 0.73 eV off on average (36% of their size), mostly too low. That missed our marks, but beat predicting no change between like cases. HSE06's isotropic hyperfine couplings were a median of 22% from 9 measured ones. That missed our marks, but beat predicting no change between like cases. This stack's HSE06 barrier for holes from 4H-SiC into amorphous SiO₂, at its (0001) face, is 0.64 eV (23%) under the median of 4 laboratories' measurements, which span 1.1 eV. This stack's HSE06 barrier for electrons from the valence edge of 4H-SiC into amorphous SiO₂, at its (0001) face, is 0.72 eV (12%) under one laboratory's measurement. A 4×4 k-mesh moved r²SCAN's formation energies of seven defects by up to 0.03 eV (about 1%) in a stack on Si that is 12 Å wide, and a Si vacancy's by 0.18 eV (about 5%) in one of 11 Å. The search for forms had one round unless the method says two, and it can miss a lower one, above all in a glass. After one round, a harder search put some charge over 0.1 eV lower in r²SCAN in 18 of 70 random defects, by 0.55 eV on average (19% of those formation energies) and up to 1.3. After two, a third round did so in 8 of 50 others, by 0.47 eV on average (23% of those formation energies) and up to 1.0. A state with fewer than two unpaired electrons had our DFT code's light search for lower electronic states, and its standard one lowered none of 180 such states. In 139 defects, VASP's r²SCAN levels on the same structures differed by 0.02 eV on average (0.8% of the first layer's HSE06 gap). In 73 cases drawn at random, a wider search from another seed found a passivated form over 0.1 eV lower in r²SCAN for 21, by up to 3.44 eV (74% of its binding energy). In 69 cases, VASP's r²SCAN binding energy on the same structures differed by 0.03 eV on average (0.5%).", "notes": ["Bare: At a level outside the gap of 4H-SiC, one of the two charges would in time give its carrier to those bands. It stays at the defect here, since this thin cell's gap is wider or its own atoms hold it.", "With the passivant: None of the other charges that were tried gave HSE06 a deep level in that range. This cell can't show a shallow level."], "conventions": "Edges, levels and orbitals count from each functional's own valence edge of 4H-SiC, where that layer comes nearest to the bare defect. A built-in field makes that edge vary with depth, which moves any energy that changes the charge. A binding energy is what it takes to remove the passivant, and a reaction energy is negative where passivation gives energy off. A solid element has its r²SCAN structure, a dense k-mesh, and no spin unless it's Cr, Mn, Fe, Co or Ni. An energy at an edge or at mid-gap has the Fermi level there in 4H-SiC, and each defect in its lowest held charge. Atoms keep their numbers in the clean stack, added ones follow those, and z runs across the layers. Each near atom is at its periodic image nearest the defect, so a bond may cross the cell's edge. An IAO charge is an atom's charge in our DFT code's intrinsic atomic orbitals.", "band_edges_eV": {"HSE06": {"4H-SiC": {"valence": 0.0, "conduction": 3.13}, "amorphous SiO₂": {"valence": -2.36, "conduction": 5.11}}, "HISS": {"4H-SiC": {"valence": 0.0, "conduction": 3.67}, "amorphous SiO₂": {"valence": -2.67, "conduction": 5.87}}, "TASK": {"4H-SiC": {"valence": 0.0, "conduction": 2.96}, "amorphous SiO₂": {"valence": -2.12, "conduction": 6.38}}, "r²SCAN": {"4H-SiC": {"valence": 0.0, "conduction": 2.6}, "amorphous SiO₂": {"valence": -1.92, "conduction": 4.44}}, "G₀W₀ from HSE06, in the bulk crystal, on HSE06's scale, with no like correction to the defect's levels": {"known_error": "G₀W₀'s edges aren't shown to be better than the hybrids'. It has no vertex terms or vibrations, its gap of Si is 1.41 eV, or 26% over the 1.12 measured at room temperature, and a start from r²SCAN made seven crystals' gaps 6 to 15% narrower.", "4H-SiC": {"valence": -0.68, "conduction": 3.01}}}, "reaction_energy_at_mid-gap_eV": {"exchanging atoms with N₂ molecules and graphite": {"HSE06": -3.25, "HISS": -3.31, "r²SCAN": -3.26}}, "effect on the gap of 4H-SiC": {"bare, it has a deep level in the gap; with the passivant, it is neutral across the gap": ["HSE06", "HISS", "r²SCAN"]}, "lowest_held_charges_as_the_Fermi_level_rises_through_that_gap": {"bare": {"HSE06": ["0", "−1"], "HISS": ["0", "−1"], "TASK": ["0", "−1"], "r²SCAN": ["0", "−1"]}, "passivated": {"HSE06": ["0"], "HISS": ["0"], "r²SCAN": ["0"]}}, "charge_transition_levels_eV": {"bare": {"+1/0": {"HSE06": -0.19, "HISS": -0.16, "TASK": -0.34}, "0/−1": {"HSE06": 1.77, "HISS": 2.2, "TASK": 1.34, "r²SCAN": 1.37}}, "passivated": "No deep level was found."}, "agreement_of_the_functionals": {"all_give_the_reaction_with_the_elements_one_sign": true, "all_give_one_effect_on_the_gap": true}, "bare_at_mid-gap_in_HSE06": [{"charge": "0", "net_spin_moment_mu_B": 1, "atoms": [{"atom": "C4", "bonds_angstrom": {"Si30": 1.839, "Si18": 1.84, "Si21": 1.845}, "bond_angles_degrees": [113.6, 115.2, 115.6], "iao_charge": -0.83, "iao_charge_in_the_clean_stack": -0.99}], "largest_move_of_a_host_atom_angstrom": {"within 5 Å": 0.15, "beyond": 0.01}, "hirshfeld_spins": {"C4": 0.6}, "hyperfine_couplings_MHz": [{"atom": "C4", "isotope": "C-13", "isotropic": 101.3, "principal_values": [36.4, 36.4, 231.0]}, {"atom": "Si21", "isotope": "Si-29", "isotropic": 32.5, "principal_values": [31.5, 31.8, 34.3]}, {"atom": "Si18", "isotope": "Si-29", "isotropic": 31.4, "principal_values": [30.0, 30.7, 33.3]}, {"atom": "Si30", "isotope": "Si-29", "isotropic": 31.4, "principal_values": [29.9, 30.9, 33.2]}], "localised_orbitals": [{"eV": 2.23, "spin": "down", "filling": 0.0, "share_on_the_near_atoms": 0.86, "largest_shares": {"C4": 0.56}}], "included_correction_for_periodic_images_eV": 0.0}], "passivated_in_HSE06": [{"charge": "0", "net_spin_moment_mu_B": 0, "atoms": [{"atom": "N283", "bonds_angstrom": {"Si30": 1.77, "Si18": 1.771, "Si21": 1.778}, "bond_angles_degrees": [112.9, 114.5, 115.0], "iao_charge": -1.04}], "new_bonds_angstrom": {"Si18–N283": 1.77, "Si21–N283": 1.78, "Si30–N283": 1.77}, "largest_move_of_a_host_atom_angstrom": {"within 5 Å": 0.06, "beyond": 0.02}, "included_correction_for_periodic_images_eV": 0.0, "near_atoms_angstrom": {"N283": [0.0, 0.0, 0.0], "Si30": [-1.26, 1.16, 0.43], "Si18": [-0.4, -1.66, 0.48], "Si21": [1.66, 0.51, 0.4], "C36": [1.72, 0.5, 2.28], "C45": [-1.28, 1.22, 2.31], "C33": [-0.41, -1.73, 2.33], "C1": [-0.84, 2.87, -0.18], "C14": [-2.08, -2.21, -0.15], "C8": [2.95, -0.67, -0.32], "C15": [-2.98, 0.72, -0.25], "C3": [0.78, -2.97, -0.23], "C11": [2.11, 2.24, -0.19], "O271": [-1.92, -2.16, -1.58], "Si51": [1.31, -1.23, 2.9], "Si52": [0.43, 1.72, 2.93], "Si59": [-1.7, -0.5, 2.94]}}], "charges_tried_and_not_held_with_the_passivant": {"HSE06": {"+1": "a hole lay in the stack's own filled states, wholly or in part"}, "r²SCAN": {"+2": "a hole lay in the stack's own filled states, wholly or in part", "+1": "a hole lay in the stack's own filled states, wholly or in part", "−2": "an electron lay in the stack's own empty states, wholly or in part"}}, "run_times": ["r²SCAN relaxation in our DFT code, 10 runs (281 to 282 atoms): 48 to 373 s each on 16 vCPUs (AMD EPYC, Intel Xeon, Intel Xeon 6975P-C, Intel Xeon Platinum 8259CL).", "search of the defect's forms with the learned potential PET-MAD, 2 runs (281 atoms): 245 to 345 s each on 16 vCPUs (AMD EPYC).", "r²SCAN single point with a search for lower states in our DFT code, 5 runs (281 to 282 atoms): 83 to 288 s each on 16 vCPUs (AMD EPYC, AMD EPYC 9755).", "r²SCAN rough single points on the proposed forms in our DFT code, 3 runs (281 atoms): 21 to 102 s each on 16 vCPUs (AMD EPYC, Intel Xeon 6975P-C).", "HSE06 relaxation in our DFT code, 3 runs (281 to 282 atoms): 221 to 2,167 s each on 16 vCPUs (AMD EPYC, AMD EPYC 9755, Intel Xeon).", "HSE06 single point with a search for lower states in our DFT code, 4 runs (281 to 282 atoms): 29 to 37 s each on one H200.", "HSE06 relaxation in our DFT code, 3 runs (281 atoms): 14 to 25 s each on one H200.", "HISS single point with a search for lower states in our DFT code, 4 runs (281 to 282 atoms): 48 to 66 s each on one H200.", "TASK single point with a search for lower states in our DFT code, 4 runs (281 to 282 atoms): 84 to 507 s each on 16 vCPUs (AMD EPYC).", "HSE06 single point with a search for lower states in our DFT code (281 atoms): 550 s on 32 vCPUs (AMD EPYC).", "HISS single point with a search for lower states in our DFT code (281 atoms): 1,009 s on 32 vCPUs (Intel Xeon)."]}